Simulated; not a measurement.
{"formula": "C12H8Cl2N2O4S", "space_group": "P-1", "property": "band gap", "method": {"name": "HSE06, without phonons or spin–orbit coupling, but for the values that name the coupling", "program": "dft", "known_error": ""}, "notes": ["Coordinates of k are in the reciprocal axes of the conventional cell."], "structure": {"cell": {"a": 7.993, "b": 8.265, "c": 10.519, "alpha": 76.4, "beta": 90.26, "gamma": 86.92}, "sites": [["C", "2i", 0.0189, 0.2269, 0.2026], ["C", "2i", 0.042, 0.9318, 0.7738], ["C", "2i", 0.0364, 0.9454, 0.1738], ["C", "2i", 0.1606, 0.2633, 0.1271], ["C", "2i", 0.1765, 0.9799, 0.0969], ["C", "2i", 0.2372, 0.1376, 0.0752], ["C", "2i", 0.2894, 0.4371, 0.3997], ["C", "2i", 0.3144, 0.3614, 0.5313], ["C", "2i", 0.4063, 0.3997, 0.3115], ["C", "2i", 0.4514, 0.2527, 0.578], ["C", "2i", 0.4349, 0.7805, 0.5132], ["C", "2i", 0.4558, 0.7107, 0.6459], ["H", "2i", -0.0113, 0.8225, 0.1914], ["H", "2i", 0.045, 0.675, 0.7608], ["H", "2i", 0.152, 0.9595, 0.7145], ["H", "2i", 0.1849, 0.5261, 0.3672], ["H", "2i", 0.2397, 0.8863, 0.0547], ["H", "2i", 0.3664, 0.7385, 0.7158], ["H", "2i", 0.47, 0.1986, 0.6815], ["H", "2i", 0.4985, 0.458, 0.1261], ["O", "2i", 0.0918, 0.5694, 0.1333], ["O", "2i", 0.2746, 0.5155, 0.9553], ["O", "2i", 0.3908, 0.1138, 0.8961], ["O", "2i", 0.5031, 0.2306, 0.0371], ["N", "2i", 0.3875, 0.1647, 0.9963], ["N", "2i", 0.3938, 0.4775, 0.1768], ["S", "2i", 0.2238, 0.4723, 0.0895], ["Cl", "2i", 0.1729, 0.4095, 0.6433], ["Cl", "2i", 0.2597, 0.9117, 0.4586]], "relaxed_in": "r²SCAN+rVV10", "starting_structure": "a measured one from the Crystallography Open Database"}, "values": {"band_gap_eV": 3.18, "gap_type": "indirect, but nearly direct", "valence_top_at": "zone-boundary point k = (0, 0, 0.5)", "conduction_bottom_at": "zone-boundary point k = (0, 0.5, 0.5)", "least_direct_gap_eV": 3.21, "least_direct_gap_at": "zone-boundary point k = (0, 0, 0.5)", "band_gap_with_spin_orbit_eV": 3.18}, "ground_state": {"method": "r²SCAN+rVV10", "program": "dft", "energy_above_hull_meV_per_atom": 424, "band_gap_eV": 2.28, "magnetic_order": "none"}, "notes_on_the_results": {"notes": ["Spin–orbit coupling doesn't change the gap in r²SCAN on this structure, and so is taken not to change HSE06's.", "The remaining notes are on the crystal's structure and ground state.", "Its volume ends 6% smaller than in the measured structure from which it began. The calculation leaves out thermal and zero-point expansion."]}, "run_times": {"this_property": ["HSE06 single point with band energies (58 atoms, 18 k-points, bands at 6 k-points): 54 s on 32 vCPUs (Intel Xeon).", "r²SCAN single point, 2 runs (58 atoms): 6 s (18 k-points) and 35 s (72 k-points) on 16 vCPUs.", "r²SCAN single point with band energies, 2 runs (58 atoms, 18 k-points): 14 s (bands at 46 k-points) and 80 s (bands at 96 k-points) on 16 vCPUs.", "r²SCAN+SOC single point with band energies (58 atoms, 18 k-points, with a search for the band edges over many further k-points): 23 s on 16 vCPUs (AMD EPYC).", "Together these used 71 vCPU-minutes.", "Of these, the runs added for a study of the band edges with spin–orbit coupling (methods run: r²SCAN, r²SCAN+SOC) used 42 vCPU-minutes.", "A calculation may also rest on runs that weren't added for it."]}}